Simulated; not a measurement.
{"formula": "CrIrBr6", "space_group": "C2", "property": "band gap", "method": {"name": "HSE06, without phonons or spin–orbit coupling, but for the values that name the coupling", "program": "dft", "known_error": "In our tests on 44 magnetic insulators of 3d metals, HSE06 missed the measured gap, mostly an edge of absorption, by 0.7 eV on average, and was usually too wide."}, "notes": ["The least direct gap is taken within one spin.", "That is with the moments along c, and is only an estimate, since a magnet's band edges may be other states in the two methods.", "Coordinates of k are in the reciprocal axes of the conventional cell.", "The remaining notes are on the crystal's structure and ground state.", "r²SCAN+U+rVV10 can choose the wrong magnetic order, or give one to a crystal that really has none."], "caution": "The crystal's structure or ground state is in some doubt; see the notes after the results.", "values": {"band_gap_eV": 2.34, "gap_type": "indirect", "valence_top_at": "zone-boundary point k = (0, 1, 0)", "conduction_bottom_at": "zone-boundary point k = (0, 1, 0.5)", "least_direct_gap_eV": 2.45, "least_direct_gap_at": "zone-boundary point k = (0, 1, 0)", "band_gap_with_spin_orbit_eV": 2.27, "sizes_of_the_largest_moments_within_atomic_spheres_μB": {"Cr": 2.92}}, "structure": {"cell": {"a": 6.315, "b": 10.933, "c": 6.427, "beta": 108.22}, "sites": [["Cr", "2a", 0, 0, 0], ["Ir", "2a", 0, 0.6668, 0], ["Br", "4c", 0.2245, 0.8321, 0.2354], ["Br", "4c", 0.2496, 0.6594, 0.767], ["Br", "4c", 0.2534, 0.0085, 0.7669]], "relaxed_in": "r²SCAN+U+rVV10 (U = 1 eV on Cr)", "starting_structure": "a calculated one from the Open Quantum Materials Database"}, "ground_state": {"method": "r²SCAN+U+rVV10", "program": "dft", "energy_above_hull_meV_per_atom": 7, "band_gap_eV": 1.31, "band_gap_with_spin_orbit_eV": 1.24, "magnetic_order": "ferromagnetic", "kind_of_order_is_decided_in_this_method": false}, "notes_on_the_results": {"notes": ["Both edges belong to the majority spin.", "The gap with spin–orbit coupling is HSE06's, less the 0.07 eV that the coupling takes from the gap in r²SCAN+U+rVV10 on this structure.", "The remaining notes are on the crystal's structure and ground state.", "The magnetic order is undecided, since the lowest states are too close to rank with confidence.", "The gap depends on the order: in r²SCAN+U+rVV10 and on the same k-points, another state, with opposed spins and no net moment, has a gap that is 0.14 eV wider."]}, "run_times": {"this_property": ["HSE06 single point with band energies (8 atoms, 36 k-points, bands at 5 k-points, spin-polarised): 19 s on 16 vCPUs (AMD EPYC)."]}}